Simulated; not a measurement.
{"material": "NiZn on ZnO(10-10)", "family": "contacts to zinc oxide and gallium oxide", "design": {"semiconductor": "ZnO", "face": "(10-10)", "contact": "NiZn"}, "name": "NiZn on ZnO(10-10)", "semiconductor": "ZnO", "semiconductor_face": "(10-10)", "contact": "NiZn", "contact_structure": "relaxed from COD 1538139", "contact_space_group": "P4/mmm", "spin": "none, so any magnetic order is left out", "terminating_element": null, "segregated_element": null, "method": "Periodic cells of alternating semiconductor and contact, each with two interfaces and its own orientation of the contact, which takes the strain. The learned potential PET-MAD chose each cell's endings and arrangement. Our DFT code then relaxed all but the semiconductor's middle in r²SCAN (PAW, 480 eV). A barrier joins r²SCAN's Fermi level to the bulk's HSE06 band edges through the electrostatic potential in that middle, with spin–orbit coupling in the valence edge. It and the interface energy are means of the cell's two interfaces. The interface energy is against the bulk semiconductor and the strained contact, whose strain energy is the learned potential's, at the chemical potentials given, which are in the middle of any range that is left free, and against the pure element for any added atoms. That with no reservoir has each cell at the potentials that favour it least, of those that the two crystals allow. A relaxation has settled once its forces are under 0.12 eV/Å and the next step promises under 0.03 eV, or once they are under 0.35 eV/Å and two steps have gained under 0.03 eV.", "check_against_measurements": {"summary": "This method failed its comparison with measurements on such contacts. Against published electron barriers of 28 contacts on ZnO and β-Ga₂O₃, it was 0.57 eV off (root mean square), and 0.28 eV too low on average. The difference between two contacts was 0.75 eV off, which is worse than the 0.25 eV of predicting none, as it makes barriers vary with the metal far more than measured ones do. Compounds and interface energies are unchecked. That comparison came before the search was made to favour stoichiometric faces, and a rerun of most of its cases was still worse than predicting none. The calculated gaps of ZnO and β-Ga₂O₃ are only 2.50 and 4.19 eV, against a measured 3.35 (as quoted in Allen's thesis, University of Canterbury, 2008) and 4.88 (as quoted by Mock et al., Physical Review B 96, 245205, 2017), so hole barriers are probably too low. So these values are this method's, and aren't known to be a real contact's.", "properties": {}}, "notes": ["every interface is clean and at 0 K; the search lets the outer 3 to 4 Å of each crystal mix, which for a reactive metal can take up most or all of the contact, as that may be only 11 Å thick", "the search is short and can miss the lowest arrangement, and the barriers have no image lowering or band bending", "the k-mesh is shifted to leave out the zone's centre, so states at a band's very edge aren't sampled; a negative barrier means that the Fermi level lies in the band, and its size is rough", "VASP supplied the band edges' small steps from the k-mesh to the true extrema, and the spin–orbit shift", "in choosing the cells, any more or less O than a stoichiometric face has was priced at whichever end of the semiconductor's range of chemical potentials favours it least"], "caution": "Some of these results are doubtful; see the notes after them.", "electron_barrier_eV": 0.09, "hole_barrier_eV": 2.41, "hse06_band_gap_eV": 2.5, "interface_energy_J_per_m2": 1.22, "interface_energy_with_no_reservoir_J_per_m2": 1.47, "values_are": "means over the cells", "cells_without_a_result": 0, "barrier_standard_error_eV": 0.16, "barrier_standard_error_is": "from the 0.27 eV by which such a contact's cells usually scatter", "chemical_potentials_against_the_elements_eV": {"Zn": -0.25, "O": -3.02, "Ni": -0.25}, "cells": [{"contact_face": "(001)", "contact_strains_percent": [2.5, -2.2], "area_angstrom2": 50.8, "formula": "Ni28O48Zn83", "electron_barrier_eV": 0.06, "hole_barrier_eV": 2.44, "interface_energy_J_per_m2": 1.16, "k_mesh": [4, 4, 1], "largest_force_eV_per_angstrom": 0.105, "relaxation_settled": true, "thickest_mixed_layer_angstrom": 0.0, "contact_atoms": 63, "contact_atoms_over_3.6_angstrom_from_the_semiconductors": 47, "structure_from_the_learned_potential": {"lattice_angstrom": [[3.239, 5.226, 0.0], [-6.478, 5.226, 0.0], [0.016, 2.604, 37.368]], "species": ["Zn", "Zn", "Zn", "Zn", "Zn", "Zn", "Zn", "Ni", "Ni", "Ni", "Ni", "Ni", "Ni", "Ni", "Zn", "Zn", "Zn", "Zn", "Zn", "Zn", "Zn", "O", "O", "Zn", "Zn", "O", "Zn", "Zn", "O", "O", "Zn", "O", "Zn", "O", "O", "O", "Zn", "Zn", "Zn", "O", "O", "O", "Zn", "Zn", "Zn", "Zn", "O", "Zn", "O", "Zn", "O", "Zn", "O", "Zn", "O", "Zn", "O", "Zn", "O", "Zn", "O", "Zn", "O", "Zn", "O", "Zn", "O", "Zn", "O", "Zn", "O", "Zn", "O", "Zn", "O", "Zn", "O", "Zn", "O", "Zn", "O", "Zn", "O", "Zn", "O", "Zn", "O", "Zn", "O", "Zn", "O", "Zn", "O", "Zn", "Zn", "Zn", "O", "O", "O", "Zn", "Zn", "Zn", "O", "O", "O", "Zn", "O", "Zn", "O", "O", "Zn", "Zn", "O", "Zn", "Zn", "O", "O", "Zn", "Zn", "Zn", "Zn", "Zn", "Zn", "Zn", "Ni", "Ni", "Ni", "Ni", "Ni", "Ni", "Ni", "Zn", "Zn", "Zn", "Zn", "Zn", "Zn", "Zn", "Ni", "Ni", "Ni", "Ni", "Ni", "Ni", "Ni", "Zn", "Zn", "Zn", "Zn", "Zn", "Zn", "Zn", "Ni", "Ni", "Ni", "Ni", "Ni", "Ni", "Ni"], "cartesian_positions_angstrom": [[1.541, 2.949, -15.554], [-1.268, 7.409, -15.514], [-2.129, 3.716, -15.504], [0.127, 5.194, -15.506], [-3.529, 5.924, -15.505], [-0.793, 1.45, -15.489], [-2.612, 9.671, -15.489], [-5.369, 6.385, -13.94], [1.957, 4.735, -13.94], [-3.965, 4.005, -13.914], [0.559, 7.105, -13.912], [-3.112, 7.795, -13.885], [-0.273, 3.312, -13.88], [-1.697, 5.568, -13.821], [-2.612, 9.715, -12.498], [-0.797, 1.386, -12.444], [0.17, 5.262, -12.409], [-3.569, 5.882, -12.402], [-2.104, 3.612, -12.269], [1.54, 2.911, -12.213], [-1.329, 7.477, -12.191], [-1.611, 8.36, -10.342], [-1.654, 3.283, -10.307], [1.658, 5.221, -10.28], [-1.591, 5.285, -10.259], [1.614, 3.227, -10.261], [-4.847, 5.173, -10.247], [-0.033, 2.606, -9.364], [-3.239, 5.818, -9.322], [0.032, 5.843, -9.315], [-3.24, 7.807, -9.344], [0.02, 0.609, -9.316], [0.02, 7.83, -9.321], [-0.01, 3.222, -7.499], [-3.237, 8.452, -7.496], [-3.242, 3.231, -7.474], [0.003, 5.198, -7.427], [-3.238, 10.432, -7.423], [-3.235, 5.205, -7.416], [-1.615, 5.85, -6.536], [1.619, 5.846, -6.534], [-4.857, 5.852, -6.536], [-4.864, 7.834, -6.545], [-1.625, 7.83, -6.53], [-1.619, 2.6, -6.529], [-1.619, 5.228, -4.65], [-1.619, 3.248, -4.68], [-4.858, 5.23, -4.651], [-1.62, 8.474, -4.68], [1.619, 5.224, -4.648], [1.619, 3.244, -4.688], [-3.239, 2.62, -3.74], [0.0, 5.866, -3.74], [-3.239, 7.846, -3.74], [-3.239, 5.866, -3.74], [0.0, 2.62, -3.74], [0.0, 0.64, -3.74], [0.0, 5.233, -1.87], [0.0, 3.253, -1.87], [-3.239, 5.233, -1.87], [-3.239, 3.253, -1.87], [0.0, 0.008, -1.87], [-3.239, 8.479, -1.87], [-1.619, 2.62, -0.935], [1.619, 5.866, -0.935], [-1.619, 7.846, -0.935], [-1.619, 5.866, -0.935], [1.619, 2.62, -0.935], [-4.858, 5.866, -0.935], [1.619, 5.233, 0.935], [1.619, 3.253, 0.935], [-1.619, 5.233, 0.935], [-1.619, 3.253, 0.935], [-4.858, 5.233, 0.935], [-1.619, 8.479, 0.935], [0.0, 2.62, 1.87], [0.0, 0.64, 1.87], [-3.239, 2.62, 1.87], [0.0, 5.866, 1.87], [-3.239, 7.846, 1.87], [-3.239, 5.866, 1.87], [0.0, 0.008, 3.74], [-3.239, 8.479, 3.74], [0.0, 5.233, 3.74], [0.0, 3.253, 3.74], [-3.239, 5.233, 3.74], [-3.239, 3.253, 3.74], [1.62, 2.618, 4.652], [-4.859, 5.863, 4.678], [-1.619, 2.613, 4.649], [1.619, 5.859, 4.686], [-1.619, 7.842, 4.651], [-1.62, 5.863, 4.679], [-1.62, 5.219, 6.529], [-4.864, 5.222, 6.529], [1.614, 5.225, 6.544], [1.624, 3.244, 6.536], [-1.618, 3.239, 6.534], [-1.613, 8.468, 6.536], [-3.232, 7.825, 7.419], [0.003, 2.6, 7.421], [0.005, 7.819, 7.429], [-3.243, 5.85, 7.473], [0.002, 0.62, 7.494], [-0.01, 5.842, 7.496], [-3.22, 5.226, 9.32], [0.023, 3.23, 9.311], [-3.239, 10.427, 9.342], [-3.204, 3.239, 9.317], [-3.235, 8.438, 9.324], [-0.034, 5.228, 9.361], [-4.847, 7.796, 10.243], [1.614, 5.845, 10.258], [-1.588, 7.907, 10.265], [-1.575, 2.614, 10.274], [-1.654, 5.904, 10.302], [-4.851, 5.754, 10.343], [-4.56, 4.863, 12.187], [1.547, 5.521, 12.207], [-2.096, 6.217, 12.263], [-3.557, 8.492, 12.396], [-3.061, 2.646, 12.404], [-0.786, 3.994, 12.442], [0.635, 1.871, 12.49], [-1.687, 8.176, 13.816], [-0.263, 5.921, 13.876], [-6.341, 5.178, 13.88], [-2.669, 4.487, 13.907], [-3.954, 6.615, 13.908], [-1.272, 2.116, 13.936], [1.122, 3.766, 13.934], [0.639, 1.826, 15.485], [-0.78, 4.057, 15.485], [-3.099, 2.576, 15.503], [-3.517, 8.531, 15.502], [-2.117, 6.322, 15.5], [-4.494, 4.79, 15.51], [1.553, 5.555, 15.551], [-2.614, 4.44, 17.078], [-3.995, 6.668, 17.078], [1.083, 3.678, 17.082], [-0.303, 5.924, 17.1], [-1.687, 8.165, 17.116], [-6.309, 5.182, 17.103], [-1.218, 2.202, 17.088], [-3.062, 2.573, 18.682], [-4.453, 4.813, 18.683], [0.634, 1.824, 18.683], [-0.764, 4.06, 18.683], [-2.155, 6.294, 18.683], [-3.551, 8.535, 18.683], [1.552, 5.553, 18.682], [-2.612, 4.438, 20.287], [-3.992, 6.668, 20.287], [1.085, 3.677, 20.284], [-0.301, 5.923, 20.264], [-1.686, 8.164, 20.249], [-6.308, 5.181, 20.262], [-1.216, 2.202, 20.277]]}, "structure_relaxed_in_r2scan": {"lattice_angstrom": [[3.239, 5.226, 0.0], [-6.478, 5.226, 0.0], [0.016, 2.6, 37.407]], "species": ["Zn", "Zn", "Zn", "Zn", "Zn", "Zn", "Zn", "Ni", "Ni", "Ni", "Ni", "Ni", "Ni", "Ni", "Zn", "Zn", "Zn", "Zn", "Zn", "Zn", "Zn", "O", "O", "Zn", "Zn", "O", "Zn", "Zn", "O", "O", "Zn", "O", "Zn", "O", "O", "O", "Zn", "Zn", "Zn", "O", "O", "O", "Zn", "Zn", "Zn", "Zn", "O", "Zn", "O", "Zn", "O", "Zn", "O", "Zn", "O", "Zn", "O", "Zn", "O", "Zn", "O", "Zn", "O", "Zn", "O", "Zn", "O", "Zn", "O", "Zn", "O", "Zn", "O", "Zn", "O", "Zn", "O", "Zn", "O", "Zn", "O", "Zn", "O", "Zn", "O", "Zn", "O", "Zn", "O", "Zn", "O", "Zn", "O", "Zn", "Zn", "Zn", "O", "O", "O", "Zn", "Zn", "Zn", "O", "O", "O", "Zn", "O", "Zn", "O", "O", "Zn", "Zn", "O", "Zn", "Zn", "O", "O", "Zn", "Zn", "Zn", "Zn", "Zn", "Zn", "Zn", "Ni", "Ni", "Ni", "Ni", "Ni", "Ni", "Ni", "Zn", "Zn", "Zn", "Zn", "Zn", "Zn", "Zn", "Ni", "Ni", "Ni", "Ni", "Ni", "Ni", "Ni", "Zn", "Zn", "Zn", "Zn", "Zn", "Zn", "Zn", "Ni", "Ni", "Ni", "Ni", "Ni", "Ni", "Ni"], "cartesian_positions_angstrom": [[1.537, 2.955, -15.568], [-1.282, 7.41, -15.524], [-2.125, 3.73, -15.52], [0.126, 5.204, -15.516], [-3.54, 5.93, -15.516], [-0.801, 1.455, -15.505], [-2.609, 9.682, -15.497], [-5.374, 6.397, -13.948], [1.952, 4.747, -13.955], [-3.97, 4.011, -13.922], [0.561, 7.125, -13.935], [-3.117, 7.802, -13.896], [-0.28, 3.323, -13.896], [-1.708, 5.573, -13.838], [-2.611, 9.742, -12.512], [-0.818, 1.386, -12.465], [0.164, 5.283, -12.412], [-3.579, 5.885, -12.395], [-2.09, 3.625, -12.269], [1.535, 2.934, -12.232], [-1.34, 7.475, -12.197], [-1.605, 8.356, -10.307], [-1.66, 3.342, -10.271], [1.663, 5.247, -10.303], [-1.58, 5.339, -10.277], [1.611, 3.248, -10.257], [-4.824, 5.163, -10.246], [-0.038, 2.618, -9.397], [-3.231, 5.836, -9.296], [0.049, 5.863, -9.293], [-3.25, 7.819, -9.359], [0.034, 0.619, -9.32], [0.03, 7.845, -9.319], [-0.01, 3.218, -7.493], [-3.238, 8.459, -7.48], [-3.241, 3.236, -7.446], [0.005, 5.195, -7.449], [-3.236, 10.439, -7.454], [-3.231, 5.209, -7.43], [-1.609, 5.851, -6.522], [1.623, 5.844, -6.524], [-4.857, 5.854, -6.526], [-4.864, 7.833, -6.557], [-1.627, 7.829, -6.538], [-1.615, 2.596, -6.537], [-1.618, 5.224, -4.661], [-1.619, 3.246, -4.667], [-4.859, 5.227, -4.664], [-1.621, 8.474, -4.666], [1.62, 5.221, -4.662], [1.618, 3.242, -4.677], [-3.239, 2.62, -3.74], [0.0, 5.866, -3.74], [-3.239, 7.846, -3.74], [-3.239, 5.866, -3.74], [0.0, 2.62, -3.74], [0.0, 0.64, -3.74], [0.0, 5.233, -1.87], [0.0, 3.253, -1.87], [-3.239, 5.233, -1.87], [-3.239, 3.253, -1.87], [0.0, 0.008, -1.87], [-3.239, 8.479, -1.87], [-1.619, 2.62, -0.935], [1.619, 5.866, -0.935], [-1.619, 7.846, -0.935], [-1.619, 5.866, -0.935], [1.619, 2.62, -0.935], [-4.858, 5.866, -0.935], [1.619, 5.233, 0.935], [1.619, 3.253, 0.935], [-1.619, 5.233, 0.935], [-1.619, 3.253, 0.935], [-4.858, 5.233, 0.935], [-1.619, 8.479, 0.935], [0.0, 2.62, 1.87], [0.0, 0.64, 1.87], [-3.239, 2.62, 1.87], [0.0, 5.866, 1.87], [-3.239, 7.846, 1.87], [-3.239, 5.866, 1.87], [0.0, 0.008, 3.74], [-3.239, 8.479, 3.74], [0.0, 5.233, 3.74], [0.0, 3.253, 3.74], [-3.239, 5.233, 3.74], [-3.239, 3.253, 3.74], [1.619, 2.615, 4.663], [-4.86, 5.862, 4.664], [-1.619, 2.609, 4.661], [1.618, 5.856, 4.675], [-1.618, 7.838, 4.66], [-1.619, 5.86, 4.665], [-1.614, 5.211, 6.535], [-4.865, 5.218, 6.535], [1.614, 5.222, 6.554], [1.622, 3.244, 6.523], [-1.615, 3.234, 6.522], [-1.608, 8.466, 6.52], [-3.229, 7.824, 7.427], [0.004, 2.603, 7.448], [0.006, 7.811, 7.446], [-3.24, 5.852, 7.442], [0.002, 0.624, 7.476], [-0.009, 5.835, 7.488], [-3.207, 5.236, 9.314], [0.037, 3.235, 9.314], [-3.246, 10.435, 9.353], [-3.188, 3.255, 9.29], [-3.227, 8.454, 9.291], [-0.036, 5.234, 9.391], [-4.821, 7.782, 10.238], [1.615, 5.862, 10.249], [-1.578, 7.955, 10.275], [-1.572, 2.636, 10.295], [-1.657, 5.959, 10.262], [-4.841, 5.749, 10.303], [-4.567, 4.854, 12.189], [1.546, 5.538, 12.222], [-2.079, 6.228, 12.259], [-3.565, 8.491, 12.385], [-3.062, 2.662, 12.404], [-0.805, 3.989, 12.454], [0.64, 1.892, 12.501], [-1.696, 8.176, 13.826], [-0.268, 5.927, 13.884], [-6.343, 5.181, 13.886], [-2.664, 4.503, 13.924], [-3.958, 6.615, 13.912], [-1.273, 2.125, 13.944], [1.117, 3.773, 13.935], [0.643, 1.833, 15.484], [-0.787, 4.058, 15.49], [-3.099, 2.581, 15.502], [-3.526, 8.533, 15.502], [-2.112, 6.333, 15.507], [-4.507, 4.787, 15.51], [1.55, 5.557, 15.554], [-2.627, 4.447, 17.082], [-3.993, 6.667, 17.082], [1.077, 3.682, 17.088], [-0.302, 5.927, 17.105], [-1.69, 8.17, 17.12], [-6.315, 5.191, 17.108], [-1.217, 2.203, 17.092], [-3.062, 2.578, 18.695], [-4.464, 4.81, 18.695], [0.634, 1.83, 18.695], [-0.771, 4.061, 18.694], [-2.153, 6.302, 18.695], [-3.556, 8.537, 18.695], [1.547, 5.552, 18.695], [-2.626, 4.446, 20.307], [-3.991, 6.666, 20.307], [1.078, 3.681, 20.303], [-0.301, 5.926, 20.285], [-1.69, 8.169, 20.27], [-6.314, 5.19, 20.282], [-1.216, 2.202, 20.298]]}}, {"contact_face": "(100)", "contact_strains_percent": [1.3, -2.9], "area_angstrom2": 33.8, "formula": "Ni20O32Zn56", "electron_barrier_eV": -0.01, "hole_barrier_eV": 2.51, "interface_energy_J_per_m2": 1.34, "k_mesh": [6, 6, 1], "largest_force_eV_per_angstrom": 0.03, "relaxation_settled": true, "thickest_mixed_layer_angstrom": 0.0, "contact_atoms": 44, "contact_atoms_over_3.6_angstrom_from_the_semiconductors": 36, "structure_from_the_learned_potential": {"lattice_angstrom": [[3.239, 5.226, 0.0], [-3.239, 5.226, 0.0], [-0.004, -5.22, 38.407]], "species": ["Zn", "Zn", "Zn", "Zn", "Ni", "Ni", "Ni", "Ni", "Zn", "Zn", "Zn", "Zn", "O", "O", "Zn", "Zn", "Zn", "Zn", "O", "O", "O", "O", "Zn", "Zn", "O", "O", "Zn", "Zn", "Zn", "O", "Zn", "O", "Zn", "O", "Zn", "O", "Zn", "O", "Zn", "O", "Zn", "O", "Zn", "O", "Zn", "O", "Zn", "O", "Zn", "O", "Zn", "O", "Zn", "O", "Zn", "O", "Zn", "O", "Zn", "O", "Zn", "Zn", "O", "O", "Zn", "Zn", "O", "O", "O", "O", "Zn", "Zn", "Zn", "Zn", "O", "O", "Zn", "Zn", "Zn", "Zn", "Ni", "Ni", "Ni", "Ni", "Zn", "Zn", "Zn", "Zn", "Ni", "Ni", "Ni", "Ni", "Zn", "Zn", "Zn", "Zn", "Ni", "Ni", "Ni", "Ni", "Zn", "Zn", "Zn", "Zn", "Ni", "Ni", "Ni", "Ni"], "cartesian_positions_angstrom": [[1.604, 5.826, -15.178], [-1.635, 5.826, -15.178], [1.603, 3.214, -15.167], [-1.636, 3.214, -15.166], [-0.017, 7.172, -13.812], [-0.017, 1.946, -13.812], [-0.016, 4.471, -13.807], [-0.018, 9.697, -13.807], [-1.635, 5.83, -12.607], [1.603, 5.83, -12.607], [1.608, 3.182, -12.289], [-1.631, 3.182, -12.289], [1.617, 3.208, -10.28], [-1.622, 3.208, -10.28], [-1.618, 5.163, -10.159], [1.62, 5.163, -10.156], [-0.002, 7.803, -9.359], [-0.003, 2.577, -9.359], [0.0, 0.599, -9.31], [0.0, 5.825, -9.31], [-0.001, 8.442, -7.499], [-0.001, 3.216, -7.498], [-0.001, 10.417, -7.406], [-0.001, 5.192, -7.406], [1.618, 5.845, -6.531], [-1.621, 5.845, -6.531], [1.619, 7.826, -6.538], [-1.62, 7.826, -6.538], [1.619, 5.224, -4.644], [1.62, 3.244, -4.685], [-1.62, 5.224, -4.644], [-1.619, 3.244, -4.685], [0.0, 2.62, -3.74], [0.0, 0.64, -3.74], [0.0, 7.846, -3.74], [0.0, 5.866, -3.74], [0.0, 0.008, -1.87], [0.0, 8.479, -1.87], [0.0, 5.233, -1.87], [0.0, 3.253, -1.87], [1.619, 2.62, -0.935], [-1.619, 5.866, -0.935], [-1.619, 2.62, -0.935], [1.619, 5.866, -0.935], [-1.619, 5.233, 0.935], [-1.619, 3.253, 0.935], [1.619, 5.233, 0.935], [1.619, 3.253, 0.935], [0.0, 7.846, 1.87], [0.0, 5.866, 1.87], [0.0, 2.62, 1.87], [0.0, 0.64, 1.87], [0.0, 5.233, 3.74], [0.0, 3.253, 3.74], [0.0, 0.008, 3.74], [0.0, 8.479, 3.74], [-1.619, 2.614, 4.646], [1.619, 5.86, 4.684], [1.62, 2.614, 4.646], [-1.62, 5.86, 4.684], [-1.622, 5.22, 6.538], [1.617, 5.22, 6.538], [1.62, 3.24, 6.53], [-1.619, 3.24, 6.53], [0.0, 2.59, 7.408], [0.0, 7.816, 7.408], [-0.002, 5.839, 7.498], [-0.002, 0.614, 7.498], [0.001, 3.226, 9.31], [0.001, 8.452, 9.31], [-0.005, 5.204, 9.358], [-0.005, 10.43, 9.358], [-1.617, 7.79, 10.155], [1.622, 7.79, 10.155], [1.614, 5.835, 10.28], [-1.624, 5.835, 10.28], [-1.637, 5.811, 12.287], [1.602, 5.811, 12.288], [1.595, 3.233, 12.603], [-1.643, 3.232, 12.603], [-0.024, 7.098, 13.801], [-0.023, 1.872, 13.802], [-0.023, 9.798, 13.809], [-0.024, 4.573, 13.81], [1.597, 5.839, 15.162], [-1.642, 5.839, 15.163], [-1.642, 3.225, 15.173], [1.598, 3.225, 15.173], [-0.023, 7.14, 16.516], [-0.023, 9.757, 16.52], [-0.023, 1.915, 16.516], [-0.023, 4.531, 16.52], [1.598, 5.836, 17.857], [-1.641, 3.223, 17.858], [-1.641, 5.836, 17.857], [1.598, 3.223, 17.858], [-0.022, 7.14, 19.201], [-0.022, 9.753, 19.202], [-0.022, 1.915, 19.201], [-0.022, 4.527, 19.202], [1.598, 5.834, 20.545], [-1.64, 3.221, 20.546], [-1.64, 5.834, 20.545], [1.598, 3.221, 20.546], [-0.022, 7.14, 21.882], [-0.022, 9.75, 21.886], [-0.021, 1.915, 21.882], [-0.022, 4.524, 21.886]]}, "structure_relaxed_in_r2scan": {"lattice_angstrom": [[3.239, 5.226, 0.0], [-3.239, 5.226, 0.0], [-0.005, -5.23, 38.438]], "species": ["Zn", "Zn", "Zn", "Zn", "Ni", "Ni", "Ni", "Ni", "Zn", "Zn", "Zn", "Zn", "O", "O", "Zn", "Zn", "Zn", "Zn", "O", "O", "O", "O", "Zn", "Zn", "O", "O", "Zn", "Zn", "Zn", "O", "Zn", "O", "Zn", "O", "Zn", "O", "Zn", "O", "Zn", "O", "Zn", "O", "Zn", "O", "Zn", "O", "Zn", "O", "Zn", "O", "Zn", "O", "Zn", "O", "Zn", "O", "Zn", "O", "Zn", "O", "Zn", "Zn", "O", "O", "Zn", "Zn", "O", "O", "O", "O", "Zn", "Zn", "Zn", "Zn", "O", "O", "Zn", "Zn", "Zn", "Zn", "Ni", "Ni", "Ni", "Ni", "Zn", "Zn", "Zn", "Zn", "Ni", "Ni", "Ni", "Ni", "Zn", "Zn", "Zn", "Zn", "Ni", "Ni", "Ni", "Ni", "Zn", "Zn", "Zn", "Zn", "Ni", "Ni", "Ni", "Ni"], "cartesian_positions_angstrom": [[1.604, 5.846, -15.182], [-1.635, 5.846, -15.182], [1.604, 3.233, -15.162], [-1.635, 3.233, -15.162], [-0.015, 7.198, -13.817], [-0.015, 1.972, -13.817], [-0.015, 4.492, -13.794], [-0.016, 9.718, -13.794], [-1.635, 5.861, -12.603], [1.604, 5.861, -12.603], [1.606, 3.206, -12.293], [-1.632, 3.206, -12.293], [1.616, 3.222, -10.243], [-1.623, 3.222, -10.243], [-1.619, 5.171, -10.196], [1.62, 5.171, -10.196], [-0.003, 7.802, -9.371], [-0.003, 2.576, -9.371], [0.0, 0.6, -9.313], [0.0, 5.826, -9.313], [-0.001, 8.439, -7.479], [-0.001, 3.213, -7.479], [-0.0, 10.412, -7.437], [-0.001, 5.186, -7.437], [1.619, 5.84, -6.532], [-1.62, 5.84, -6.532], [1.618, 7.82, -6.545], [-1.621, 7.821, -6.545], [1.619, 5.222, -4.66], [1.619, 3.243, -4.675], [-1.619, 5.222, -4.66], [-1.62, 3.243, -4.675], [0.0, 2.62, -3.74], [0.0, 0.64, -3.74], [0.0, 7.846, -3.74], [0.0, 5.866, -3.74], [0.0, 0.008, -1.87], [0.0, 8.479, -1.87], [0.0, 5.233, -1.87], [0.0, 3.253, -1.87], [1.619, 2.62, -0.935], [-1.619, 5.866, -0.935], [-1.619, 2.62, -0.935], [1.619, 5.866, -0.935], [-1.619, 5.233, 0.935], [-1.619, 3.253, 0.935], [1.619, 5.233, 0.935], [1.619, 3.253, 0.935], [0.0, 7.846, 1.87], [0.0, 5.866, 1.87], [0.0, 2.62, 1.87], [0.0, 0.64, 1.87], [0.0, 5.233, 3.74], [0.0, 3.253, 3.74], [0.0, 0.008, 3.74], [0.0, 8.479, 3.74], [-1.619, 2.61, 4.658], [1.619, 5.858, 4.672], [1.619, 2.61, 4.658], [-1.62, 5.858, 4.672], [-1.621, 5.212, 6.542], [1.618, 5.212, 6.542], [1.619, 3.232, 6.528], [-1.62, 3.232, 6.528], [-0.0, 2.579, 7.433], [-0.0, 7.805, 7.433], [-0.002, 5.832, 7.473], [-0.002, 0.606, 7.473], [0.001, 3.219, 9.307], [0.001, 8.445, 9.307], [-0.005, 5.195, 9.365], [-0.005, 10.421, 9.365], [-1.618, 7.79, 10.188], [1.621, 7.79, 10.188], [1.614, 5.842, 10.234], [-1.624, 5.842, 10.234], [-1.637, 5.825, 12.283], [1.601, 5.825, 12.283], [1.598, 3.256, 12.593], [-1.641, 3.255, 12.593], [-0.021, 7.112, 13.781], [-0.021, 1.886, 13.781], [-0.02, 9.816, 13.805], [-0.021, 4.59, 13.805], [1.598, 5.85, 15.148], [-1.641, 5.85, 15.148], [-1.641, 3.236, 15.168], [1.598, 3.236, 15.168], [-0.022, 7.149, 16.492], [-0.022, 9.768, 16.503], [-0.022, 1.924, 16.492], [-0.022, 4.542, 16.503], [1.598, 5.844, 17.856], [-1.641, 3.23, 17.858], [-1.641, 5.844, 17.856], [1.598, 3.23, 17.858], [-0.022, 7.148, 19.208], [-0.022, 9.761, 19.212], [-0.022, 1.923, 19.208], [-0.022, 4.536, 19.212], [1.598, 5.84, 20.563], [-1.641, 3.228, 20.565], [-1.641, 5.84, 20.562], [1.598, 3.228, 20.565], [-0.021, 7.149, 21.919], [-0.021, 9.756, 21.93], [-0.021, 1.924, 21.919], [-0.021, 4.531, 21.93]]}}, {"contact_face": "(100)", "contact_strains_percent": [3.7, -5.1], "area_angstrom2": 33.8, "formula": "Ni20O32Zn56", "electron_barrier_eV": 0.2, "hole_barrier_eV": 2.3, "interface_energy_J_per_m2": 1.15, "k_mesh": [6, 6, 1], "largest_force_eV_per_angstrom": 0.103, "relaxation_settled": true, "thickest_mixed_layer_angstrom": 0.0, "contact_atoms": 44, "contact_atoms_over_3.6_angstrom_from_the_semiconductors": 32, "structure_from_the_learned_potential": {"lattice_angstrom": [[3.239, 5.226, 0.0], [-3.239, 5.226, 0.0], [-0.81, 1.291, 38.249]], "species": ["Zn", "Zn", "Zn", "Zn", "Ni", "Ni", "Ni", "Ni", "Zn", "Zn", "Zn", "Zn", "Zn", "Zn", "O", "O", "O", "O", "Zn", "Zn", "Zn", "O", "Zn", "O", "O", "O", "Zn", "Zn", "Zn", "O", "Zn", "O", "Zn", "O", "Zn", "O", "Zn", "O", "Zn", "O", "Zn", "O", "Zn", "O", "Zn", "O", "Zn", "O", "Zn", "O", "Zn", "O", "Zn", "O", "Zn", "O", "Zn", "O", "Zn", "O", "Zn", "Zn", "O", "O", "O", "Zn", "O", "Zn", "Zn", "Zn", "O", "O", "O", "O", "Zn", "Zn", "Zn", "Zn", "Zn", "Zn", "Ni", "Ni", "Ni", "Ni", "Zn", "Zn", "Zn", "Zn", "Ni", "Ni", "Ni", "Ni", "Zn", "Zn", "Zn", "Zn", "Ni", "Ni", "Ni", "Ni", "Zn", "Zn", "Zn", "Zn", "Ni", "Ni", "Ni", "Ni"], "cartesian_positions_angstrom": [[2.999, 5.018, -15.02], [0.563, 6.263, -15.007], [1.399, 2.347, -15.003], [-1.072, 3.755, -14.993], [0.132, 8.25, -13.705], [-0.576, 1.809, -13.688], [0.917, 4.263, -13.598], [-1.44, 5.658, -13.419], [2.951, 5.03, -12.396], [0.659, 6.336, -12.352], [-1.184, 3.519, -12.176], [1.481, 2.44, -12.087], [-1.643, 5.345, -10.345], [1.568, 5.081, -10.243], [-1.577, 3.331, -10.225], [1.596, 3.108, -10.21], [0.003, 5.848, -9.362], [-0.051, 0.577, -9.349], [0.06, 7.841, -9.339], [-0.055, 2.558, -9.272], [-0.011, 5.212, -7.453], [0.009, 8.443, -7.476], [0.0, 10.419, -7.44], [-0.003, 3.233, -7.448], [1.614, 5.842, -6.548], [-1.625, 5.85, -6.547], [-1.613, 7.83, -6.528], [1.618, 7.822, -6.512], [1.619, 5.227, -4.657], [1.621, 3.248, -4.676], [-1.62, 5.232, -4.657], [-1.62, 3.252, -4.669], [0.0, 2.62, -3.74], [0.0, 0.64, -3.74], [0.0, 7.846, -3.74], [0.0, 5.866, -3.74], [0.0, 0.008, -1.87], [0.0, 8.479, -1.87], [0.0, 5.233, -1.87], [0.0, 3.253, -1.87], [1.619, 2.62, -0.935], [-1.619, 5.866, -0.935], [-1.619, 2.62, -0.935], [1.619, 5.866, -0.935], [-1.619, 5.233, 0.935], [-1.619, 3.253, 0.935], [1.619, 5.233, 0.935], [1.619, 3.253, 0.935], [0.0, 7.846, 1.87], [0.0, 5.866, 1.87], [0.0, 2.62, 1.87], [0.0, 0.64, 1.87], [0.0, 5.233, 3.74], [0.0, 3.253, 3.74], [0.0, 0.008, 3.74], [0.0, 8.479, 3.74], [-1.619, 2.62, 4.658], [1.618, 5.865, 4.668], [1.619, 2.616, 4.659], [-1.618, 5.862, 4.674], [1.619, 5.212, 6.512], [-1.612, 5.221, 6.528], [-1.621, 3.241, 6.546], [1.618, 3.232, 6.549], [-0.002, 0.626, 7.446], [0.004, 7.811, 7.441], [0.009, 5.834, 7.475], [-0.008, 2.604, 7.455], [-0.05, 10.403, 9.271], [0.063, 5.231, 9.337], [-0.044, 8.422, 9.348], [0.007, 3.239, 9.364], [-1.639, 5.727, 10.209], [1.665, 5.95, 10.221], [-1.664, 7.701, 10.24], [-1.639, 2.737, 10.348], [-1.757, 5.05, 12.083], [2.052, 6.124, 12.171], [0.654, 3.713, 12.348], [-0.289, 7.633, 12.394], [-1.442, 3.038, 13.416], [0.917, 1.642, 13.598], [2.656, 4.412, 13.683], [0.13, 5.628, 13.702], [2.165, 6.358, 14.989], [-1.843, 4.947, 14.998], [0.56, 3.64, 15.004], [-0.242, 7.621, 15.017], [2.587, 4.358, 16.375], [0.971, 1.698, 16.382], [-1.458, 3.03, 16.408], [0.165, 5.636, 16.386], [-1.861, 4.986, 17.758], [-0.25, 7.604, 17.747], [0.574, 3.674, 17.747], [2.183, 6.293, 17.757], [2.591, 4.333, 19.125], [0.973, 1.718, 19.122], [-1.459, 3.027, 19.126], [0.165, 5.637, 19.12], [-1.865, 4.986, 20.492], [-0.234, 7.592, 20.496], [0.568, 3.678, 20.486], [2.181, 6.296, 20.501], [2.595, 4.325, 21.859], [0.974, 1.723, 21.839], [-1.459, 3.047, 21.87], [0.163, 5.615, 21.862]]}, "structure_relaxed_in_r2scan": {"lattice_angstrom": [[3.239, 5.226, 0.0], [-3.239, 5.226, 0.0], [-0.793, 1.308, 38.259]], "species": ["Zn", "Zn", "Zn", "Zn", "Ni", "Ni", "Ni", "Ni", "Zn", "Zn", "Zn", "Zn", "Zn", "Zn", "O", "O", "O", "O", "Zn", "Zn", "Zn", "O", "Zn", "O", "O", "O", "Zn", "Zn", "Zn", "O", "Zn", "O", "Zn", "O", "Zn", "O", "Zn", "O", "Zn", "O", "Zn", "O", "Zn", "O", "Zn", "O", "Zn", "O", "Zn", "O", "Zn", "O", "Zn", "O", "Zn", "O", "Zn", "O", "Zn", "O", "Zn", "Zn", "O", "O", "O", "Zn", "O", "Zn", "Zn", "Zn", "O", "O", "O", "O", "Zn", "Zn", "Zn", "Zn", "Zn", "Zn", "Ni", "Ni", "Ni", "Ni", "Zn", "Zn", "Zn", "Zn", "Ni", "Ni", "Ni", "Ni", "Zn", "Zn", "Zn", "Zn", "Ni", "Ni", "Ni", "Ni", "Zn", "Zn", "Zn", "Zn", "Ni", "Ni", "Ni", "Ni"], "cartesian_positions_angstrom": [[2.979, 5.009, -15.023], [0.561, 6.248, -15.015], [1.389, 2.334, -15.01], [-1.096, 3.744, -14.999], [0.126, 8.234, -13.714], [-0.588, 1.818, -13.687], [0.889, 4.23, -13.609], [-1.454, 5.649, -13.406], [2.925, 5.021, -12.396], [0.656, 6.304, -12.354], [-1.223, 3.51, -12.164], [1.491, 2.439, -12.085], [-1.624, 5.398, -10.401], [1.585, 5.132, -10.253], [-1.557, 3.389, -10.192], [1.606, 3.145, -10.197], [0.008, 5.878, -9.347], [-0.025, 0.608, -9.337], [0.074, 7.869, -9.361], [-0.039, 2.585, -9.278], [-0.009, 5.225, -7.479], [0.013, 8.456, -7.463], [0.01, 10.429, -7.468], [0.002, 3.248, -7.425], [1.621, 5.847, -6.543], [-1.619, 5.858, -6.537], [-1.606, 7.837, -6.537], [1.621, 7.826, -6.521], [1.619, 5.227, -4.674], [1.621, 3.249, -4.664], [-1.619, 5.231, -4.671], [-1.62, 3.252, -4.658], [0.0, 2.62, -3.74], [0.0, 0.64, -3.74], [0.0, 7.846, -3.74], [0.0, 5.866, -3.74], [0.0, 0.008, -1.87], [0.0, 8.479, -1.87], [0.0, 5.233, -1.87], [0.0, 3.253, -1.87], [1.619, 2.62, -0.935], [-1.619, 5.866, -0.935], [-1.619, 2.62, -0.935], [1.619, 5.866, -0.935], [-1.619, 5.233, 0.935], [-1.619, 3.253, 0.935], [1.619, 5.233, 0.935], [1.619, 3.253, 0.935], [0.0, 7.846, 1.87], [0.0, 5.866, 1.87], [0.0, 2.62, 1.87], [0.0, 0.64, 1.87], [0.0, 5.233, 3.74], [0.0, 3.253, 3.74], [0.0, 0.008, 3.74], [0.0, 8.479, 3.74], [-1.619, 2.618, 4.671], [1.618, 5.865, 4.657], [1.619, 2.614, 4.673], [-1.618, 5.862, 4.663], [1.62, 5.211, 6.519], [-1.607, 5.222, 6.535], [-1.622, 3.243, 6.537], [1.619, 3.233, 6.542], [0.001, 0.632, 7.423], [0.007, 7.813, 7.467], [0.013, 5.84, 7.461], [-0.01, 2.608, 7.477], [-0.043, 10.414, 9.273], [0.073, 5.248, 9.357], [-0.034, 8.438, 9.338], [0.001, 3.258, 9.344], [-1.636, 5.745, 10.189], [1.679, 5.992, 10.19], [-1.665, 7.733, 10.258], [-1.631, 2.775, 10.392], [-1.753, 5.049, 12.077], [2.013, 6.123, 12.164], [0.666, 3.692, 12.353], [-0.308, 7.636, 12.388], [-1.453, 3.042, 13.407], [0.895, 1.618, 13.596], [2.663, 4.433, 13.689], [0.123, 5.618, 13.706], [2.15, 6.356, 14.993], [-1.839, 4.949, 15.007], [0.563, 3.636, 15.008], [-0.259, 7.619, 15.017], [2.593, 4.357, 16.375], [0.955, 1.695, 16.381], [-1.467, 3.031, 16.388], [0.165, 5.635, 16.391], [-1.861, 4.985, 17.76], [-0.253, 7.602, 17.746], [0.568, 3.671, 17.746], [2.18, 6.299, 17.759], [2.589, 4.337, 19.126], [0.97, 1.717, 19.126], [-1.464, 3.03, 19.125], [0.165, 5.636, 19.127], [-1.865, 4.99, 20.496], [-0.239, 7.594, 20.503], [0.568, 3.673, 20.49], [2.182, 6.301, 20.51], [2.593, 4.329, 21.862], [0.979, 1.727, 21.865], [-1.452, 3.053, 21.877], [0.155, 5.615, 21.872]]}}], "notes_on_the_results": {"notes": ["at electron barriers under 0.37 eV the Fermi level is inside r²SCAN's own conduction band, whose electrons may hold the barrier up", "the search could add or remove atoms at the chemical potentials given, as if from a reservoir, and the interface energy includes what that gained; had the two crystals been their only source, with pure elements left over, the same cells would give 1.47 J/m², or less if those elements reacted in turn"]}, "run_times": ["structure search with the learned potential PET-MAD, 3 runs (108 to 159 atoms): 694 to 1,004 s each on 16 vCPUs (AMD EPYC).", "r²SCAN relaxation in our DFT code, 3 runs (108 to 159 atoms): 83 to 139 s each on 16 vCPUs (Intel Xeon).", "r²SCAN single point in our DFT code (159 atoms): 1,394 s on 16 vCPUs (Intel Xeon).", "r²SCAN single point in our DFT code, 2 runs (108 atoms): 198 to 208 s each on 16 vCPUs (Intel Xeon)."]}